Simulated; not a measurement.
{"formula": "Ni2SeS", "space_group": "P3m1", "property": "band gap", "method": {"name": "HSE06, without phonons or spin–orbit coupling", "program": "dft", "known_error": "In our tests HSE06 left no gap in two magnets that are measured to have one of about 1 eV or more."}, "notes": ["The calculation keeps the crystal's symmetry, so it could miss a gap that needs orbitals or charges to order, or atoms to pair.", "The remaining notes are on the crystal's structure and ground state.", "Without a U, r²SCAN can turn an insulating sulfide or selenide with moments into a metal, as r²SCAN did GaV₄S₈ in our tests, though most such metals had no gap in HSE06 either."], "caution": "Some of these results are doubtful; see the notes after them.", "structure": {"cell": {"a": 3.642, "c": 5.998}, "sites": [["Ni", "1a", 0, 0, 0], ["Ni", "1b", "1/3", "2/3", 0.4473], ["Se", "1a", 0, 0, 0.6123], ["S", "1b", "1/3", "2/3", 0.0874]], "relaxed_in": "r²SCAN", "starting_structure": "a calculated one from the Alexandria database"}, "values": {"band_gap_eV": 0.0, "sizes_of_the_largest_moments_within_atomic_spheres_μB": {"Ni": 1.44, "S": 0.17}}, "ground_state": {"method": "r²SCAN", "program": "dft", "energy_above_hull_meV_per_atom": 110, "band_gap_eV": 0.0, "magnetic_order": "antiferromagnetic"}, "notes_on_the_results": {"notes": ["The moments change markedly in HSE06: one on Ni is 1.44 μB, against 0.62 μB in r²SCAN.", "The remaining notes are on the crystal's structure and ground state.", "DFT often gives a metal weak moments that the real one lacks, so this one's may not be real."]}, "run_times": {"this_property": ["HSE06 single point with band energies, 2 runs (8 atoms, 144 k-points, bands at 6 k-points, spin-polarised): 1.9 to 2.0 min each on 16 vCPUs (Intel Xeon).", "PBEsol+U single point, 8 runs (8 atoms, 36 k-points, spin-polarised): 7 to 25 s each on 4 vCPUs (Intel Xeon), summing to 2.1 min.", "PBEsol+U search for the lowest filling of the orbitals (8 atoms, 36 k-points, spin-polarised, light settings): 54 s on 4 vCPUs (Intel Xeon).", "Together these used 75 vCPU-minutes."]}}